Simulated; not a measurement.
{"formula": "Cd3SiO5", "space_group": "P4/nmm", "property": "doping limits", "method": {"name": "r²SCAN supercells of the charged native defects, at one k-point, corrected for their size, and set against HSE06's band edges", "program": "VASP 6.6.1, with our DFT code for the band edges and the permittivity, and pydefect 0.10.1 for the correction", "known_error": "Where two crystals' limits differed by 0.75 eV or more, the one with the lower value had reached the higher measured carrier density in 26 of 26 p-type pairs, mostly against three oxides, and 36 of 47 n-type ones, and in wide gaps the limits can be too hopeful by 0.7 eV or more."}, "notes": ["The limits are from vacancies of Cd, Si and O; the vacancy of a whole SiO₄ ion; interstitial Cd, Si and O; the antisites O on Cd, O on Si, Cd on O, Si on O, Si on Cd and Cd on Si. Net charges are in brackets, with any spin. With its electrons paired, each is taken at its usual charges, or, if it has none, at growing charges of both signs, up to one that is too great for it, and beyond 4 only as far as its ions' full charges lead. Unpaired electrons are tried where one of those states has a level for them. A listed state needn't be the defect's stable one anywhere in the gap, and at a high charge may include carriers that the host traps beside it. No molecular ion was calculated as an interstitial. The supercell has 72 atoms, and its images lie 10.0 Å apart. There, at one mean-value k-point, away from Γ, VASP relaxed 95 defect structures with PBEsol, and then, with r²SCAN, each defect's best at each charge that it held. A relaxation stops, often at its first step in the second functional, once it is predicted to gain under 4 meV more in the first or 8 meV in the second, and that gain is counted. One that runs out of steps may have up to 50 meV left. The size correction (after Kumagai and Oba) uses a static permittivity of 9.4 to 19.2 by axis.", "A limit is the Fermi level at which the first of these native defects costs nothing, and says nothing of whether a dopant dissolves or is shallow.", "The remaining notes are on the crystal's structure and ground state.", "The gap of an oxide of Zn, Cd, In or tetravalent Sn in r²SCAN is often half the real one."], "caution": "Some of these results are doubtful; see the notes after them.", "structure": {"origin_choice": 2, "cell": {"a": 6.827, "c": 4.997}, "sites": [["Cd", "2c", 0.25, 0.25, 0.4647], ["Cd", "4d", 0, 0, 0], ["Si", "2b", 0.75, 0.25, 0.5], ["O", "2c", 0.25, 0.25, 0.8938], ["O", "8i", 0.25, 0.5607, 0.3008]], "relaxed_in": "r²SCAN", "starting_structure": "a calculated one from the Materials Project"}, "values": {"host_band_gap_eV": 2.52, "p_type_limit_above_valence_band_eV": null, "n_type_limit_below_conduction_band_eV": -1.02, "growth_for_these_limits": "the best for each doping"}, "ground_state": {"method": "r²SCAN", "program": "our DFT code", "energy_above_hull_meV_per_atom": 1, "magnetic_order": "none"}, "notes_on_the_results": {"notes": ["Aligned by the mean electrostatic potential, HSE06's valence-band top lies 0.70 eV below r²SCAN's, and its conduction-band bottom 0.27 eV above r²SCAN's, whose gap is 1.54 eV with the supercell's settings. The chemical potentials are bounded by the crystal's competing phases, calculated in our DFT code with r²SCAN at 0 K, and by O₂ at 1000 K and 1 bar, with free energies from CODATA and the NIST-JANAF tables. Any lower form of its own formula is ignored.", "p-type limit: not settled, since the atoms didn't settle around one form of Cd on O (4+), which might pin first. The structures that did settle put it at 1.08 eV or more, counted from the valence-band top into the gap. With the Fermi level at that value, the O vacancy (2+) costs nothing. This is with chemical potentials, counted from the elements at 0 K, of −1.41 eV for Cd, −7.28 eV for Si and −1.10 eV for O, in equilibrium with O₂ gas at 1000 K and 1 bar, solid CdO from the Materials Project and solid Cd₂SiO₄ from the Materials Project.", "In that growth, with the Fermi level at the valence-band top, the formation energies, in the order in which the donors would pin it, are −2.15 eV for the O vacancy (2+), −1.49 eV for Si on Cd (2+), −2.97 eV for the SiO₄ vacancy (4+), −2.40 eV for Cd on O (4+), −2.00 eV for the SiO₄ vacancy (5+, spin 1/2), −1.15 eV for the SiO₄ vacancy (3+, spin 1/2), −1.41 eV for interstitial Si (4+), −0.80 eV for Cd on O (3+, spin 1/2), −0.23 eV for interstitial Cd (2+), 0.21 eV for Cd on O (2+), 1.09 eV for Si on O (6+), 1.86 eV for Si on O (5+, spin 1/2), 2.52 eV for Si on O (4+), 3.47 eV for O on Si (3+, spin 1/2), 5.43 eV for Si on O (3+, spin 1/2), 3.82 eV for O on Cd (2+), 4.07 eV for O on Si (2+, spin 1), 6.86 eV for Si on O (2+) and 5.02 eV for O on Si (+, spin 1/2). Where a defect costs more at a greater charge, by these energies it never takes that charge with the Fermi level in the gap. Around the O vacancy (2+), its 5 nearest Cd (at first 2.14 to 2.47 Å away) move about 0.35 Å outwards.", "n-type limit: −1.02 eV, counted from the conduction-band bottom into the gap, and so inside the band. Only with the Fermi level there would the Cd vacancy (2−) cost nothing. This is in the growth that favours n-type doping most, with chemical potentials, counted from the elements at 0 K, of 0.00 eV for Cd, −4.46 eV for Si and −2.51 eV for O, in equilibrium with elemental Cd, solid CdO from the Materials Project and solid Cd₂SiO₄ from the Materials Project.", "In that growth, with the Fermi level at the conduction-band bottom, the formation energies, in the order in which the acceptors would pin it, are 2.04 eV for the Cd vacancy (2−), 3.09 eV for interstitial O (2−), 7.50 eV for O on Cd (4−), 4.08 eV for Cd on Si (2−), 8.38 eV for the Si vacancy (4−), 7.34 eV for O on Cd (3−, spin 1/2), 8.28 eV for the Si vacancy (3−, spin 1/2), 5.56 eV for O on Cd (2−), 3.68 eV for interstitial O (−, spin 1/2), 8.88 eV for Si on O (2−), 5.07 eV for Cd on Si (−, spin 1/2), 10.67 eV for O on Si (2−), 5.91 eV for O on Cd (−, spin 1/2), 8.15 eV for Si on O (−, spin 1/2) and 10.82 eV for O on Si (−, spin 1/2). Where a defect costs more at a greater charge, by these energies it never takes that charge with the Fermi level in the gap. Around the Cd vacancy (2−), its 6 nearest O (at first 2.31 to 2.47 Å away) move by 0.2 to 0.4 Å outwards.", "HSE06 often falls short in a gap this wide. DD-RSH-CAM, a hybrid whose exact exchange follows the crystal's screening in r²SCAN, puts the band edges 3.7 eV apart, by our DFT code and without spin–orbit coupling. In oxides that is often 0.5 eV or more too wide. With its edges in place of HSE06's, the same defects would give an n-type limit of −0.78 eV. In our tests on four oxides and nitrides, published n-type limits lay within about 0.2 eV of DD-RSH-CAM's, and three p-type ones between the two hybrids'.", "O on Cd (4+), O on Cd (+), O on Cd (3+) and O on Si (4+) are left out, since each doesn't hold that charge here, and takes electrons from the valence band or from distant atoms. O on Si (4−), O on Si (3−), Cd on O (2−), Cd on O (−), Si on O (4−) and Si on O (3−) are left out, since each doesn't hold that charge here, and gives electrons to the conduction band or to distant atoms. Whether a defect holds a charge was tested only in PBEsol or r²SCAN, so a state that is left out might be held with the Fermi level between r²SCAN's band edge and HSE06's. The n-type limit lies beyond r²SCAN's own band edge, so such a state could pin the Fermi level sooner. One of the runs for O on Cd (4+) gave no usable energy, so a cheaper form may have been missed. A hole or an electron in a wide orbital that is made of a band's own states is taken to move with that band's edge from r²SCAN to HSE06. The formation energies above include that change, which is 0.70 eV for the SiO₄ vacancy (5+, spin 1/2). Far inside a band, a charge state that wasn't calculated can form first. So may one that the defect doesn't hold at the band's edge. Such a limit can therefore be too hopeful, by up to about 1 eV."]}, "run_times": {"this_property": ["Our DFT code, r²SCAN single point (18 atoms, 48 k-points): 8 s on 4 vCPUs (Intel Xeon 6975P-C).", "Our DFT code, HSE06 single point with band energies (18 atoms, 54 k-points, bands at 1 k-point): 34 s on 16 vCPUs (AMD EPYC).", "Our DFT code, r²SCAN single point with band energies (18 atoms, 108 k-points, bands at 4 k-points): 18 s on 4 vCPUs (AMD EPYC).", "Our DFT code, r²SCAN DFPT Γ-point phonons, permittivity and Born charges with their ground state (18 atoms, 72 k-points, further k-points of its own for the field's response): 83 s on 16 vCPUs (AMD EPYC).", "pydefect, finite-size charge corrections, 130 runs: 2 to 6 s each on 4 vCPUs, summing to 5.2 min.", "Our DFT code, r²SCAN DFPT permittivity and Born charges with their ground state (18 atoms, 72 k-points, further k-points of its own for the field's response): 41 s on 16 vCPUs (AMD EPYC).", "Our DFT code, RPA@r²SCAN dielectric matrix at one q-point with its ground state (18 atoms, 2 k-points, 972 empty bands, 150 eV screening cutoff): 26 s on 16 vCPUs (Intel Xeon).", "Our DFT code, DD-RSH-CAM single point (18 atoms, 54 k-points): 29 s on 16 vCPUs (AMD EPYC).", "Our DFT code, DD-RSH-CAM's screened stand-in single point with band energies (18 atoms, 54 k-points, bands at 1 k-point): 41 s on 16 vCPUs (AMD EPYC).", "Its runs, timed or not, include those on the perfect crystal, and any on an element, but not those behind its hull of competing phases."]}}